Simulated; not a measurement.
{"formula": "BaPdAlSi2", "space_group": "I-4m2", "property": "orbital make-up of the electronic states", "method": {"name": "r²SCAN, with Löwdin's projections of the states", "program": "our DFT code", "known_error": "In our tests on 61 crystals, our DFT code and VASP agreed within 0.05 eV on a centre and 1 point on a share nine times in ten, but another choice of orbitals often changes a share by 10 to 60% of itself, and typically moves a centre by 0.1 eV, or by 0.3 for an early metal's d and 0.7 for a metal's p."}, "notes": ["Our DFT code projects the states on free atoms' orbitals, made orthogonal by Löwdin's method, and our own script averages over energy, so counts and shares are approximate.", "A shell's centre is the mean energy of the middle 80% of its filled states, over all its element's atoms, and its marks are the means around their 10% and 90% points. Its count includes its share of the bonds, so a formally empty shell has one too.", "Energies are from the Fermi level, and states are counted down to −12 eV, or −17 for Ba 5p, Al 3p and Si 3p. A shell may have gaps between its marks, so its centre is a mean and needn't be a level. Weight in a distant band can pull a mark far out, and the centre too.", "Densities of states are of both spins, and are converged to about 5%, except beside narrow peaks and in dips. Those at the Fermi level are averaged over about 0.1 eV, so beside a steep edge they take in its tail.", "The rest of the states lies in shells that aren't named, such as most elements' outer s, or in no orbital, as between the atoms. Most metals' empty p shells aren't projected on, so their neighbours' counts and shares take in part of that weight.", "The empty d shell of Ba is projected on for the shares, and not for the counts.", "The d shell of Ba is wide enough to take in part of the neighbours' states, so its weight at the Fermi level can be too high.", "These states are calculated without spin–orbit coupling, which would split Ba 5p."], "values": {"filled_shells": {"Ba 5p": {"electrons_per_atom": 5.9, "centre_eV": -13.12, "lower_mark_eV": -13.5, "upper_mark_eV": -10.6}, "Pd 4d": {"electrons_per_atom": 9.3, "centre_eV": -3.4, "lower_mark_eV": -4.8, "upper_mark_eV": -1.7}, "Al 3p": {"electrons_per_atom": 2.2, "centre_eV": -4.33, "lower_mark_eV": -9.8, "upper_mark_eV": -1.2}, "Si 3p": {"electrons_per_atom": 3.2, "centre_eV": -3.04, "lower_mark_eV": -7.0, "upper_mark_eV": -0.7}}, "states_at_the_fermi_level_per_eV_per_atom": 0.27, "mean_states_per_eV_per_atom_in_ranges_from_the_fermi_level": {"−1.5 to 0 eV": 0.47, "−0.3 to 0 eV": 0.32, "0 to 0.3 eV": 0.24, "0 to 1.5 eV": 0.32}, "shares_at_the_fermi_level_percent": {"Si 3p": 38, "Ba 5d": 27, "Pd 4d": 15, "Al 3p": 6, "the rest": 13}, "states_at_the_fermi_level_per_eV_per_atom_of_its_element": {"Ba 5d": 0.38, "Pd 4d": 0.21, "Al 3p": 0.086, "Si 3p": 0.26}}, "structure": {"cell": {"a": 4.328, "c": 10.757}, "sites": [["Ba", "2a", 0, 0, 0], ["Pd", "2c", 0, 0.5, 0.25], ["Al", "2d", 0, 0.5, 0.75], ["Si", "4e", 0, 0, 0.3783]], "relaxed_in": "r²SCAN", "starting_structure": "a calculated one from the Alexandria database"}, "ground_state": {"method": "r²SCAN", "program": "our DFT code", "energy_above_hull_meV_per_atom": 99, "magnetic_order": "none"}, "notes_on_the_results": {"notes": ["Within 1.5 eV of the Fermi level the density of states, per eV and atom and averaged over about 0.1 eV, is highest (0.81) at −1.00 eV. It stays above half of that from −2.63 to −0.73 eV, which reaches beyond those 1.5 eV. Within 1.5 eV of the Fermi level it is lowest (0.15) at +0.55 eV."]}, "run_times": {"this_property": ["Our DFT code, r²SCAN single point with density of states, 2 runs (5 atoms, 9×9×9 k-mesh, 16×16×16 k-mesh for the density of states): 29 to 52 s each on 4 vCPUs.", "Of these, the runs added for the analysis of the shells (methods run: r²SCAN) used 3.5 vCPU-minutes.", "Of these, the runs added for the analysis of the Fermi level (methods run: r²SCAN) used 1.9 vCPU-minutes.", "A calculation may also rest on runs that weren't added for it."]}}